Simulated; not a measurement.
{"formula": "CaMn4O8", "space_group": "P-1", "property": "electric field gradients and quadrupole couplings", "method": {"name": "r²SCAN+U (U = 1.7 eV on Mn)", "program": "dft", "known_error": "In our tests on 74 crystals, none a known magnet or with a U, 83 quadrupole couplings lay typically 10% from the measured ones, but small ones can be far off, and in four salts with nearly degenerate d orbitals Fe's Mössbauer splittings were mostly 1.6 to 3 times too large."}, "notes": ["The gradients are for atoms at rest. Vzz is the tensor's principal value of largest size. A coupling is the size of eQVzz/h, for the isotope's tabulated quadrupole moment Q (Stone, IAEA, INDC(NDS)-0833, 2021). A site's number counts its element's sites in the structure's order.", "The gradients are those of the magnetic state, whose order, uneven filling of the orbitals or slight distortion can give a site a gradient or an asymmetry that the structure's symmetry forbids. Where it makes a site's atoms differ, the largest is given. An NQR line leaves out the hyperfine field of that order, which would split it.", "The remaining notes are on the crystal's structure and ground state.", "In our tests on oxides, the gap in r²SCAN with a U missed measured ones by 0.5 eV on average, and was about as often too wide as too narrow.", "r²SCAN+U can choose the wrong magnetic order, or give one to a crystal that really has none."], "caution": "Some of these results are doubtful; see the notes after them.", "structure": {"cell": {"a": 5.714, "b": 5.831, "c": 5.835, "alpha": 89.64, "beta": 62.7, "gamma": 74.29}, "sites": [["Ca", "1a", 0, 0, 0], ["Mn", "2i", 0.0009, 0.4982, 0.746], ["Mn", "2i", 0.491, 0.5233, 0.2549], ["O", "2i", 0.2131, 0.3151, 0.9058], ["O", "2i", 0.2199, 0.3333, 0.399], ["O", "2i", 0.2454, 0.6897, 0.1365], ["O", "2i", 0.2523, 0.6807, 0.6515]], "relaxed_in": "r²SCAN+U (U = 1.7 eV on Mn)", "starting_structure": "a calculated one from the Materials Project"}, "values": {"sites": {"Ca": {"Vzz_1e21_V_per_m2": -4.88, "asymmetry": 0.3, "isotope": "43Ca", "quadrupole_coupling_size_MHz": 4.81, "highest_NQR_line_MHz": 1.02}, "Mn1": {"Vzz_1e21_V_per_m2": 2.77, "asymmetry": 0.94, "Vzz_axis": "at 65° to its shortest bond (to O)", "isotope": "55Mn", "quadrupole_coupling_size_MHz": 22.1, "highest_NQR_line_MHz": 5.9}, "Mn2": {"Vzz_1e21_V_per_m2": 3.62, "asymmetry": 0.74, "Vzz_axis": "at 45° to its shortest bond (to O)", "isotope": "55Mn", "quadrupole_coupling_size_MHz": 28.9, "highest_NQR_line_MHz": 7.97}, "O1": {"Vzz_1e21_V_per_m2": 3.48, "asymmetry": 0.99, "isotope": "17O", "quadrupole_coupling_size_MHz": 2.15, "highest_NQR_line_MHz": 0.57}, "O2": {"Vzz_1e21_V_per_m2": -4.46, "asymmetry": 0.73, "isotope": "17O", "quadrupole_coupling_size_MHz": 2.76, "highest_NQR_line_MHz": 0.763}, "O3": {"Vzz_1e21_V_per_m2": -4.26, "asymmetry": 0.86, "isotope": "17O", "quadrupole_coupling_size_MHz": 2.63, "highest_NQR_line_MHz": 0.712}, "O4": {"Vzz_1e21_V_per_m2": -4.18, "asymmetry": 0.88, "isotope": "17O", "quadrupole_coupling_size_MHz": 2.59, "highest_NQR_line_MHz": 0.697}}}, "ground_state": {"method": "r²SCAN+U", "program": "dft", "energy_above_hull_meV_per_atom": 43, "magnetic_order": "antiferromagnetic"}, "notes_on_the_results": {"notes": ["By Löwdin's projections, Mn1's d orbitals hold 5.00 electrons, and dxy + dx²−y² − (dxz + dyz)/2 − dz² is +0.01, with z along the axis of Vzz; Mn2's d orbitals hold 5.05 electrons, and dxy + dx²−y² − (dxz + dyz)/2 − dz² is +0.22, with z along the axis of Vzz. These counts move charge from anions to cations, so they compare only between sites with like neighbours, and to about 0.03 electron. A positive imbalance makes Vzz more positive, but uneven p orbitals, which aren't counted, often outweigh it.", "Where the asymmetry is near 1, Vzz's sign and axis say little.", "The remaining notes are on the crystal's structure and ground state.", "The electrons with a U may settle in several states, and this is the lowest that a search found in this cell."]}, "run_times": {"this_property": ["r²SCAN+U single point with electric field gradients (13 atoms, 252 k-points, spin-polarised): 53 s on 16 vCPUs (AMD EPYC).", "r²SCAN+U single point (13 atoms, 252 k-points, spin-polarised): 81 s on 16 vCPUs (AMD EPYC).", "Together these used 36 vCPU-minutes."]}}